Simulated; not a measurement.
{"material": "amorphous In₀.₇La₀.₃O₁.₅ on 4H-SiC", "family": "amorphous insulators on GaN and silicon carbide", "design": {"channel": "4H-SiC", "host": "In", "guest": "La", "share": 0.3, "nitrogen": 0}, "what": "one cell of amorphous In₀.₇La₀.₃O₁.₅", "formula": "In31La13O66", "method": "Quenched from the melt with the learned potential PET-MAD, which also gave the vibrations, and relaxed with its cell in r²SCAN (our DFT code). The gap with vibrations is from one snapshot, so its difference from the gap at rest is noisy. A gap is at Γ. It passes over one filled level for every 20 anions, and up to as many empty ones that are spread over fewer than ten atoms. The optical permittivity is from r²SCAN in VASP.", "check_against_measurements": {"summary": "Barriers for holes were compared with 18 photoemission values from three groups, mostly of simple oxides on GaN. A change of insulator within one group's values was 0.63 eV off, against 1.03 eV for predicting no change, but among the metal oxides alone it was hardly better than predicting no change. Barriers for electrons failed the same check (1.6 eV off, no better than no change), and oxynitrides, the interface's own dipole and the other properties are unchecked.", "properties": {"barrier for holes": {"bar": "missed, with an error in a change of 0.63 eV, where 0.5 was allowed and predicting no change gives 1.03", "least_change_taken_as_resolved": "0.65 eV"}}, "failed": {"barrier for electrons": "an error in a change of 1.63 eV, against a bar of 0.50 and 1.60 for predicting no change"}}, "known_limit": "Against 12 measured cases on GaN and SiC, ten of this method's conduction edges were within about 0.8 eV, as often high as low. MgO's was about 3 eV too low, and that of an oxide of Al and Ti 1.5 eV too high. So a change in the barrier for electrons between insulators was no better than predicting none.", "caveats": ["By our own rule, a cell is partly crystallised if its cations' strongest Bragg peak is over half a perfect crystal's. Glassy ones have 0.15 to 0.4 of it, and some lie between.", "The hybrid's gaps of these glasses can miss those of real films by about 2 eV either way. Silica's is 9.9 eV against a measured 8.9 (Afanas'ev and Stesmans, 2000), and MgO's barriers on GaN are 2.3 eV for holes and 0.1 for electrons, against a measured 1.2 and 2.8 (Supardan and colleagues, 2019)."], "quench_ps": 14.4, "partly_crystallised": true, "density_g_cm3": 6.657, "optical_permittivity_zz": 4.393, "gap_ev": {"r2scan": 1.905, "hse06": 2.824, "dielectric_dependent_pbe0": 3.353, "dielectric_dependent_pbe0_with_vibrations": 3.288}, "cations": {"In": {"anions_around": 5.419, "median_bond_angstrom": 2.171}, "La": {"anions_around": 7.385, "median_bond_angstrom": 2.506}}, "largest_force_left_ev_angstrom": 0.045, "structure_from_learned_potential": {"lattice_angstrom": [[11.7, 0.0, 0.0], [0.0, 11.7, 0.0], [0.0, 0.0, 11.7]], "sites_fractional": [["In", 0.7422, 0.8386, 0.4981], ["O", 0.7109, 0.1642, 0.6035], ["O", 0.7687, 0.2165, 0.1294], ["La", 0.101, 0.6239, 0.0648], ["O", 0.6612, 0.7065, 0.1366], ["La", 0.3076, 0.0687, 0.6648], ["O", 0.2574, 0.7364, 0.6457], ["O", 0.6215, 0.8749, 0.7793], ["La", 0.8751, 0.5254, 0.8351], ["O", 0.4792, 0.1967, 0.0583], ["O", 0.3593, 0.663, 0.4547], ["O", 0.416, 0.8591, 0.0972], ["O", 0.7088, 0.128, 0.9109], ["In", 0.5286, 0.383, 0.6824], ["O", 0.8082, 0.4683, 0.173], ["In", 0.376, 0.5789, 0.8933], ["La", 0.614, 0.0806, 0.7506], ["La", 0.3812, 0.3514, 0.1581], ["La", 0.1477, 0.3807, 0.8788], ["O", 0.0978, 0.9813, 0.2356], ["In", 0.6792, 0.8524, 0.2426], ["O", 0.5304, 0.2805, 0.828], ["O", 0.9851, 0.76, 0.1856], ["La", 0.596, 0.8115, 0.9685], ["O", 0.3506, 0.412, 0.9572], ["In", 0.3807, 0.3061, 0.4529], ["O", 0.9988, 0.2459, 0.92], ["In", 0.6773, 0.5478, 0.0431], ["O", 0.4459, 0.5538, 0.7302], ["In", 0.3703, 0.2245, 0.9061], ["O", 0.4453, 0.0536, 0.3199], ["O", 0.2415, 0.2395, 0.761], ["La", 0.128, 0.7743, 0.7989], ["In", 0.7206, 0.5493, 0.5429], ["In", 0.3169, 0.565, 0.5993], ["O", 0.0852, 0.5063, 0.2413], ["In", 0.9572, 0.8939, 0.3125], ["In", 0.24, 0.5798, 0.327], ["O", 0.9813, 0.9283, 0.7686], ["O", 0.4745, 0.2255, 0.5891], ["O", 0.1922, 0.989, 0.8174], ["O", 0.7034, 0.425, 0.6621], ["In", 0.4463, 0.6922, 0.1612], ["O", 0.9669, 0.6619, 0.6996], ["O", 0.6221, 0.9693, 0.1151], ["In", 0.0313, 0.5377, 0.5843], ["In", 0.3136, 0.9302, 0.9368], ["O", 0.189, 0.4581, 0.6422], ["O", 0.5121, 0.2944, 0.3247], ["O", 0.1637, 0.9757, 0.5527], ["In", 0.1292, 0.2856, 0.6158], ["In", 0.8743, 0.1565, 0.2833], ["O", 0.9954, 0.8392, 0.4766], ["In", 0.7826, 0.0478, 0.0506], ["O", 0.9893, 0.0379, 0.0199], ["O", 0.8026, 0.8871, 0.9731], ["In", 0.973, 0.8596, 0.0325], ["O", 0.763, 0.2596, 0.3778], ["O", 0.8076, 0.9363, 0.6207], ["O", 0.2703, 0.4051, 0.3543], ["O", 0.4535, 0.9432, 0.5758], ["In", 0.6334, 0.2745, 0.9853], ["In", 0.8976, 0.3334, 0.0534], ["O", 0.457, 0.4583, 0.5259], ["O", 0.0076, 0.1535, 0.6668], ["O", 0.0311, 0.3396, 0.4727], ["La", 0.8983, 0.5954, 0.2987], ["O", 0.8309, 0.9892, 0.2238], ["In", 0.1736, 0.7983, 0.496], ["In", 0.0344, 0.0878, 0.843], ["O", 0.1992, 0.5956, 0.8899], ["O", 0.8064, 0.7748, 0.3469], ["O", 0.6689, 0.5215, 0.373], ["O", 0.2823, 0.028, 0.0892], ["O", 0.209, 0.1953, 0.267], ["In", 0.1272, 0.1315, 0.1125], ["O", 0.2453, 0.1948, 0.5067], ["In", 0.4451, 0.8959, 0.4028], ["In", 0.979, 0.99, 0.5861], ["O", 0.1616, 0.83, 0.0102], ["In", 0.5068, 0.5858, 0.3917], ["O", 0.9745, 0.0772, 0.4141], ["In", 0.1714, 0.0658, 0.3882], ["O", 0.5825, 0.4038, 0.1105], ["O", 0.4219, 0.0556, 0.8477], ["O", 0.5024, 0.6226, 0.006], ["O", 0.6481, 0.7053, 0.5718], ["In", 0.4585, 0.0415, 0.1453], ["O", 0.4179, 0.5374, 0.2449], ["O", 0.9732, 0.7139, 0.9252], ["In", 0.1063, 0.3385, 0.3133], ["O", 0.3892, 0.7837, 0.8585], ["O", 0.7575, 0.4009, 0.9468], ["O", 0.9961, 0.4711, 0.9875], ["O", 0.1206, 0.6296, 0.4531], ["La", 0.4781, 0.7745, 0.6821], ["O", 0.7216, 0.6493, 0.8922], ["O", 0.2667, 0.8873, 0.3633], ["In", 0.2323, 0.8724, 0.1789], ["O", 0.2592, 0.6941, 0.1895], ["O", 0.9956, 0.2532, 0.1913], ["In", 0.6756, 0.3707, 0.2621], ["O", 0.5222, 0.7598, 0.3152], ["O", 0.9797, 0.4018, 0.7044], ["O", 0.2266, 0.2488, 0.0209], ["La", 0.5995, 0.1397, 0.4394], ["O", 0.8822, 0.5233, 0.4852], ["La", 0.8558, 0.2889, 0.5779], ["La", 0.8235, 0.8076, 0.7831], ["O", 0.6372, 0.9419, 0.3998]]}, "structure_after_r2scan": {"lattice_angstrom": [[11.689, -0.013, 0.173], [-0.013, 11.605, 0.11], [0.173, 0.11, 11.811]], "sites_fractional": [["In", 0.7489, 0.8715, 0.5005], ["O", 0.6948, 0.1724, 0.6026], ["O", 0.7636, 0.2097, 0.1304], ["La", 0.0922, 0.6166, 0.0558], ["O", 0.7205, 0.6981, 0.1411], ["La", 0.3087, 0.0709, 0.663], ["O", 0.2579, 0.7495, 0.6467], ["O", 0.6235, 0.8781, 0.7929], ["La", 0.8683, 0.515, 0.8288], ["O", 0.4708, 0.1912, 0.0639], ["O", 0.4354, 0.7107, 0.5019], ["O", 0.4239, 0.8575, 0.0804], ["O", 0.7065, 0.1346, 0.9123], ["In", 0.5273, 0.3916, 0.6821], ["O", 0.8056, 0.4551, 0.1726], ["In", 0.3792, 0.5818, 0.8997], ["La", 0.6151, 0.0805, 0.7572], ["La", 0.3766, 0.3489, 0.1633], ["La", 0.1463, 0.3778, 0.8695], ["O", 0.1025, 0.9929, 0.2604], ["In", 0.6888, 0.8497, 0.2407], ["O", 0.5268, 0.2877, 0.8325], ["O", 0.004, 0.7701, 0.1935], ["La", 0.6078, 0.8075, 0.9756], ["O", 0.3455, 0.4157, 0.9701], ["In", 0.3752, 0.3255, 0.4582], ["O", 0.9882, 0.2454, 0.9097], ["In", 0.6812, 0.5451, 0.0474], ["O", 0.4414, 0.5526, 0.7327], ["In", 0.3698, 0.222, 0.9079], ["O", 0.4158, 0.0442, 0.3269], ["O", 0.2321, 0.2362, 0.7537], ["La", 0.1295, 0.775, 0.8012], ["In", 0.7388, 0.5701, 0.5409], ["In", 0.316, 0.5815, 0.5985], ["O", 0.0704, 0.505, 0.2428], ["In", 0.9577, 0.8958, 0.324], ["In", 0.2241, 0.5718, 0.3144], ["O", 0.9886, 0.9264, 0.7617], ["O", 0.4662, 0.2416, 0.5952], ["O", 0.1972, 0.9837, 0.8164], ["O", 0.703, 0.4362, 0.6527], ["In", 0.4287, 0.6943, 0.16], ["O", 0.9696, 0.6596, 0.7013], ["O", 0.6211, 0.969, 0.1202], ["In", 0.0359, 0.5441, 0.5827], ["In", 0.3148, 0.9233, 0.9395], ["O", 0.1913, 0.4558, 0.6351], ["O", 0.5051, 0.2943, 0.3313], ["O", 0.1738, 0.9882, 0.5313], ["In", 0.1257, 0.284, 0.6064], ["In", 0.8581, 0.145, 0.2804], ["O", 0.0014, 0.834, 0.4881], ["In", 0.7797, 0.0481, 0.0459], ["O", 0.996, 0.0349, 0.0173], ["O", 0.803, 0.8913, 0.9641], ["In", 0.9634, 0.8575, 0.0358], ["O", 0.7516, 0.254, 0.3769], ["O", 0.8045, 0.9544, 0.6347], ["O", 0.2574, 0.4008, 0.3481], ["O", 0.4667, 0.9596, 0.5783], ["In", 0.6246, 0.2751, 0.9896], ["In", 0.894, 0.3244, 0.0518], ["O", 0.4463, 0.4754, 0.5204], ["O", 0.0063, 0.1524, 0.6636], ["O", 0.022, 0.308, 0.4625], ["La", 0.8748, 0.6014, 0.2807], ["O", 0.8395, 0.9748, 0.205], ["In", 0.1777, 0.8082, 0.4978], ["In", 0.0391, 0.0866, 0.8396], ["O", 0.1983, 0.5901, 0.888], ["O", 0.807, 0.7809, 0.3602], ["O", 0.6753, 0.5261, 0.3784], ["O", 0.2751, 0.0143, 0.0963], ["O", 0.2193, 0.2041, 0.2474], ["In", 0.1252, 0.1249, 0.1122], ["O", 0.2529, 0.1987, 0.4992], ["In", 0.4503, 0.8781, 0.4112], ["In", 0.9821, 0.9939, 0.5832], ["O", 0.1576, 0.8261, 0.0075], ["In", 0.5141, 0.5969, 0.3915], ["O", 0.8986, 0.043, 0.4229], ["In", 0.2327, 0.0671, 0.3697], ["O", 0.5781, 0.4024, 0.1186], ["O", 0.4202, 0.0553, 0.8486], ["O", 0.5082, 0.6213, 0.0189], ["O", 0.6875, 0.7261, 0.5991], ["In", 0.4513, 0.0296, 0.1491], ["O", 0.4083, 0.5456, 0.2633], ["O", 0.9686, 0.7126, 0.9294], ["In", 0.0965, 0.33, 0.3057], ["O", 0.3867, 0.7718, 0.8597], ["O", 0.7526, 0.3984, 0.9509], ["O", 0.9913, 0.4642, 0.9819], ["O", 0.1711, 0.626, 0.4717], ["La", 0.4909, 0.778, 0.687], ["O", 0.7213, 0.6452, 0.8903], ["O", 0.2763, 0.855, 0.351], ["In", 0.2023, 0.8611, 0.1806], ["O", 0.2486, 0.6845, 0.1756], ["O", 0.9902, 0.2397, 0.1908], ["In", 0.669, 0.3689, 0.2678], ["O", 0.5282, 0.7607, 0.2904], ["O", 0.9743, 0.4013, 0.6899], ["O", 0.216, 0.2365, 0.0018], ["La", 0.5838, 0.1395, 0.451], ["O", 0.8979, 0.5341, 0.4729], ["La", 0.8482, 0.2868, 0.5701], ["La", 0.8255, 0.8065, 0.7745], ["O", 0.63, 0.9441, 0.3928]]}, "run_times": ["r²SCAN and HSE06 on the channel's crystal in our DFT code (8 atoms): 8 s on 16 vCPUs (Intel Xeon).", "melt, quench and vibrations of the glass with PET-MAD, 6 runs (110 atoms): 1,729 to 2,575 s each on 4 vCPUs (AMD EPYC).", "r²SCAN relaxation of the glass in our DFT code, 6 runs (110 atoms): 214 to 796 s each on 16 vCPUs (AMD EPYC, Intel Xeon).", "levels of the glass in our DFT code, once with HSE06 and twice with dielectric-dependent PBE0, 6 runs (110 atoms): 312 to 891 s each on 16 vCPUs (AMD EPYC, Intel Xeon).", "melt and quench of the insulator on the channel with PET-MAD, 10 runs (280 atoms): 978 to 2,287 s each on 16 vCPUs (AMD EPYC).", "r²SCAN relaxation of the stack in our DFT code, 10 runs (376 atoms): 266 to 1,070 s each on 16 vCPUs (AMD EPYC, Intel Xeon)."]}